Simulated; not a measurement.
{"formula": "BaRhIrGe2", "space_group": "I-4m2", "property": "Mössbauer parameters", "of": {"nucleus": "193Ir"}, "method": {"name": "r²SCAN", "program": "dft", "known_error": "These runs use's own PAW data, which differ from the ground state's."}, "notes": ["Spin–orbit coupling is left out, which can move the gradients at and beside Ir. In our tests it moved some heavy elements' by next to nothing, and Bi's in Bi₂Se₃ by over half."], "structure": {"cell": {"a": 4.188, "c": 12.196}, "sites": [["Ba", "2a", 0, 0, 0], ["Rh", "2c", 0, 0.5, 0.25], ["Ir", "2d", 0, 0.5, 0.75], ["Ge", "4e", 0, 0, 0.3526]], "relaxed_in": "r²SCAN", "starting_structure": "a calculated one from the Open Quantum Materials Database"}, "values": {"sites": {"Ir": {"isomer_shift_mm_per_s": -0.38, "quadrupole_splitting_mm_per_s": 1.56, "Vzz_1e21_V_per_m2": 10.1, "asymmetry": 0, "Vzz_axis": "along c"}}}, "ground_state": {"method": "r²SCAN", "program": "dft", "energy_above_hull_meV_per_atom": 0, "magnetic_order": "none"}, "notes_on_the_results": {"notes": ["The parameters are for atoms at rest. Velocities are for the γ ray of 73 keV. The splitting has the sign of eQVzz, for the ground level's tabulated quadrupole moment Q of +751 mb (Stone, IAEA, INDC(NDS)-0833, 2021).", "By Löwdin's projections in the DFT code, Ir's d orbitals hold 8.09 electrons, and dxy + dx²−y² − (dxz + dyz)/2 − dz² is −0.18, with z along the axis of Vzz. These counts move charge from anions to cations, so they compare only between sites with like neighbours, and to about 0.03 electron. A positive imbalance makes Vzz more positive, but uneven p orbitals, which aren't counted, often outweigh it.", "The isomer shift is against Ir metal, from the density at the nucleus by a straight line that is fitted to the measured shifts of 7 sites. So few sites make the known error itself unsure, and five of them are complex ions, which we calculated in salts of our own choice."]}, "run_times": {"this_property": ["r²SCAN single point with electric field gradients (5 atoms, 4,000 k-points): 72 s on 4 vCPUs (Intel Xeon).", "r²SCAN single point with electric field gradients on a coarser k-mesh as a check (5 atoms, 1,728 k-points): 25 s on 4 vCPUs (Intel Xeon).", "r²SCAN single point (5 atoms, 800 k-points): 21 s on 4 vCPUs (AMD EPYC).", "Together these used 7.9 vCPU-minutes."]}}